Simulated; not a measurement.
{"material": "La₂Sb on Si(001)", "family": "metallic compounds on silicon and germanium", "design": {"semiconductor": "Si", "face": "(001)", "contact": "La2Sb"}, "name": "La₂Sb on Si(001)", "semiconductor": "Si", "semiconductor_face": "(001)", "contact": "La2Sb", "contact_structure": "relaxed from COD 2106121", "contact_space_group": "I4/mmm", "spin": "none, so any magnetic order is left out", "terminating_element": null, "segregated_element": null, "method": "Periodic cells of alternating semiconductor and contact, each with two interfaces and its own orientation of the contact, which takes the strain. The learned potential PET-MAD chose each cell's endings and arrangement. Our DFT code then relaxed all but the semiconductor's middle in r²SCAN (PAW, 480 eV). A barrier joins r²SCAN's Fermi level to the bulk's HSE06 band edges through the electrostatic potential in that middle, with spin–orbit coupling in the valence edge. It and the interface energy are means of the cell's two interfaces. The interface energy is against the bulk semiconductor and the strained contact, whose strain energy is the learned potential's, at the chemical potentials given, which are in the middle of any range that is left free, and against the pure element for any added atoms. That with no reservoir has each cell at the potentials that favour it least, of those that the two crystals allow. A relaxation has settled once its forces are under 0.12 eV/Å and the next step promises under 0.03 eV, or once they are under 0.35 eV/Å and two steps have gained under 0.03 eV.", "check_against_measurements": {"summary": "This method failed its comparison with measurements on such contacts. Against published barriers of 12 compound contacts on Si and Ge, half of them sputtered nitrides and most with one reading, it was 0.30 eV off (root mean square). The difference between two contacts was 0.36 eV off, which is worse than the 0.26 eV of predicting none, and had the right sign in only 7 of 18 pairs that differ by 0.2 eV or more. Three of the nitrides, including the worst miss, had an amorphous layer at the interface, which the calculation lacks, but it fails without them too. SiGe and interface energies are unchecked. So these values are this method's, and aren't known to be a real contact's.", "properties": {}}, "notes": ["every interface is clean and at 0 K; the search lets the outer 3 to 4 Å of each crystal mix, which for a reactive metal can take up most or all of the contact, as that may be only 11 Å thick", "the search is short and can miss the lowest arrangement, and the barriers have no image lowering or band bending", "the k-mesh is shifted to leave out the zone's centre, so states at a band's very edge aren't sampled; a negative barrier means that the Fermi level lies in the band, and its size is rough", "VASP supplied the band edges' small steps from the k-mesh to the true extrema, and the spin–orbit shift"], "caution": "Some of these results are doubtful; see the notes after them.", "electron_barrier_eV": 0.2, "hole_barrier_eV": 0.92, "hse06_band_gap_eV": 1.12, "interface_energy_J_per_m2": -0.06, "interface_energy_with_no_reservoir_J_per_m2": 0.27, "values_are": "means over the cells", "cells_without_a_result": 0, "barrier_standard_error_eV": 0.14, "barrier_standard_error_is": "from the 0.14 eV by which such a contact's cells usually scatter", "chemical_potentials_against_the_elements_eV": {"Si": 0.0, "La": -0.81, "Sb": -1.62}, "cells": [{"contact_face": "(001)", "contact_strains_percent": [4.6, 4.6], "area_angstrom2": 118.4, "formula": "La44Sb19Si143", "electron_barrier_eV": 0.2, "hole_barrier_eV": 0.92, "interface_energy_J_per_m2": -0.06, "k_mesh": [4, 4, 1], "largest_force_eV_per_angstrom": 0.066, "relaxation_settled": true, "thickest_mixed_layer_angstrom": 3.7, "contact_atoms": 63, "contact_atoms_over_3.6_angstrom_from_the_semiconductors": 41, "structure_from_the_learned_potential": {"lattice_angstrom": [[7.693, 7.693, 0.0], [-7.693, 7.693, 0.0], [-0.388, 2.388, 43.462]], "species": ["La", "La", "La", "La", "Si", "La", "Sb", "Sb", "Sb", "Sb", "Si", "Si", "Si", "Si", "Si", "La", "La", "La", "La", "La", "La", "Si", "Si", "Si", "Si", "Si", "Si", "Si", "Si", "Si", "Si", "Si", "Si", "Si", "Si", "Si", "Si", "Si", "Si", "Si", "Si", "Si", "Si", "Si", "Si", "Si", "Si", "Si", "Si", "Si", "Si", "Si", "Si", "Si", "Si", "Si", "Si", "Si", "Si", "Si", "Si", "Si", "Si", "Si", "Si", "Si", "Si", "Si", "Si", "Si", "Si", "Si", "Si", "Si", "Si", "Si", "Si", "Si", "Si", "Si", "Si", "Si", "Si", "Si", "Si", "Si", "Si", "Si", "Si", "Si", "Si", "Si", "Si", "Si", "Si", "Si", "Si", "Si", "Si", "Si", "Si", "Si", "Si", "Si", "Si", "Si", "Si", "Si", "Si", "Si", "Si", "Si", "Si", "Si", "Si", "Si", "Si", "Si", "Si", "Si", "Si", "Si", "Si", "Si", "Si", "Si", "Si", "Si", "Si", "Si", "Si", "Si", "Si", "Si", "Si", "Si", "Si", "Si", "Si", "Si", "Si", "Si", "Si", "Si", "Si", "Si", "Si", "Si", "Si", "Si", "Si", "Si", "Si", "Si", "Si", "Si", "Si", "La", "La", "La", "La", "La", "La", "La", "La", "Si", "Sb", "Sb", "Sb", "Sb", "Sb", "La", "La", "La", "La", "La", "La", "La", "La", "La", "La", "Sb", "Sb", "Sb", "Sb", "Sb", "La", "La", "La", "La", "La", "La", "La", "La", "La", "La", "Sb", "Sb", "Sb", "Sb", "Sb", "La", "La", "La", "La", "La"], "cartesian_positions_angstrom": [[-2.649, 5.707, -15.444], [0.449, 14.921, -15.483], [3.436, 8.69, -15.365], [-1.089, 10.473, -15.141], [-1.347, 2.805, -15.101], [1.846, 3.833, -14.872], [5.07, 5.759, -15.111], [1.905, 11.916, -15.095], [-3.991, 8.634, -14.824], [0.338, 7.21, -14.663], [-3.365, 3.43, -13.81], [-0.021, 1.718, -13.543], [3.875, 9.27, -12.502], [-1.133, 11.117, -12.162], [-3.583, 11.34, -12.135], [5.763, 6.65, -12.081], [-5.614, 8.505, -11.863], [-1.915, 8.05, -11.798], [1.883, 11.758, -11.764], [1.884, 7.244, -11.664], [-1.488, 3.466, -11.517], [-3.815, 5.969, -10.422], [-0.024, 9.7, -10.396], [-0.119, 5.835, -10.263], [3.85, 9.339, -10.224], [3.863, 5.098, -10.109], [0.16, 14.121, -10.072], [-3.82, 10.232, -10.003], [-0.068, 1.197, -9.972], [1.884, 9.665, -8.951], [-1.998, 5.808, -8.9], [1.84, 5.713, -8.896], [-1.854, 13.458, -8.884], [-5.603, 5.861, -8.85], [-1.836, 9.629, -8.85], [1.891, 1.922, -8.797], [5.709, 9.524, -8.77], [1.915, 7.698, -7.567], [1.946, 11.574, -7.533], [-1.949, 3.861, -7.526], [-1.926, 7.694, -7.487], [-1.832, 11.547, -7.486], [1.85, 3.857, -7.46], [-5.687, 7.714, -7.412], [5.707, 7.622, -7.416], [0.008, -0.006, -6.129], [-0.052, 3.848, -6.112], [3.844, 11.534, -6.14], [-3.798, 7.701, -6.078], [-3.835, 11.542, -6.161], [3.786, 7.692, -6.109], [0.011, 7.69, -6.15], [0.054, 11.545, -6.118], [0.0, 1.923, -4.76], [0.0, 5.77, -4.76], [-3.846, 5.77, -4.76], [-3.846, 9.616, -4.76], [3.846, 5.77, -4.76], [3.846, 9.616, -4.76], [0.0, 9.616, -4.76], [0.0, 13.462, -4.76], [-5.77, 5.77, -3.4], [1.923, 1.923, -3.4], [-1.923, 1.923, -3.4], [-1.923, 5.77, -3.4], [-1.923, 9.616, -3.4], [5.77, 5.77, -3.4], [1.923, 5.77, -3.4], [1.923, 9.616, -3.4], [-5.77, 7.693, -2.04], [1.923, 3.846, -2.04], [-1.923, 3.846, -2.04], [-1.923, 7.693, -2.04], [-1.923, 11.539, -2.04], [5.77, 7.693, -2.04], [1.923, 7.693, -2.04], [1.923, 11.539, -2.04], [3.846, 11.539, -0.68], [-3.846, 7.693, -0.68], [0.0, 0.0, -0.68], [0.0, 3.846, -0.68], [0.0, 7.693, -0.68], [0.0, 11.539, -0.68], [3.846, 3.846, -0.68], [3.846, 7.693, -0.68], [-3.846, 5.77, 0.68], [-3.846, 9.616, 0.68], [0.0, 1.923, 0.68], [0.0, 5.77, 0.68], [0.0, 9.616, 0.68], [0.0, 13.462, 0.68], [3.846, 5.77, 0.68], [3.846, 9.616, 0.68], [-1.923, 1.923, 2.04], [-1.923, 5.77, 2.04], [1.923, 13.462, 2.04], [-5.77, 9.616, 2.04], [1.923, 5.77, 2.04], [1.923, 9.616, 2.04], [-1.923, 9.616, 2.04], [5.77, 5.77, 2.04], [-1.923, 3.846, 3.4], [-1.923, 7.693, 3.4], [-5.77, 7.693, 3.4], [1.923, 3.846, 3.4], [1.923, 7.693, 3.4], [1.923, 11.539, 3.4], [-1.923, 11.539, 3.4], [5.77, 7.693, 3.4], [0.0, 0.0, 4.76], [0.0, 3.846, 4.76], [-3.846, 3.846, 4.76], [-3.846, 7.693, 4.76], [3.846, 3.846, 4.76], [3.846, 7.693, 4.76], [0.0, 7.693, 4.76], [0.0, 11.539, 4.76], [-0.002, 1.923, 6.122], [0.003, 5.768, 6.122], [-3.849, 5.769, 6.119], [-3.849, 9.614, 6.126], [3.845, 5.769, 6.12], [3.845, 9.617, 6.126], [-0.002, 9.616, 6.127], [-0.006, 13.463, 6.122], [1.918, 13.453, 7.476], [-1.924, 5.768, 7.475], [1.927, 5.755, 7.484], [5.762, 5.775, 7.484], [1.921, 9.608, 7.49], [-5.776, 9.6, 7.487], [-1.927, 9.614, 7.49], [-1.922, 1.93, 7.486], [1.931, 3.828, 8.837], [1.924, 7.675, 8.838], [-5.777, 7.672, 8.837], [1.921, 11.539, 8.838], [-1.93, 7.683, 8.836], [5.755, 7.701, 8.837], [-1.933, 11.546, 8.838], [-1.924, 3.856, 8.838], [-0.003, 7.68, 10.188], [-0.009, 11.547, 10.19], [0.009, 3.905, 10.2], [-0.016, 15.314, 10.201], [-3.854, 7.667, 10.195], [-3.847, 3.865, 10.195], [-3.845, 11.528, 10.21], [3.837, 7.694, 10.208], [0.003, 1.915, 11.464], [-0.006, 9.612, 11.524], [-3.829, 9.569, 11.581], [3.828, 9.65, 11.579], [3.844, 5.763, 11.591], [-3.85, 5.764, 11.591], [0.07, 5.789, 11.616], [-0.08, 13.43, 11.622], [-2.006, 3.9, 12.938], [-5.689, 7.628, 12.945], [5.685, 7.633, 12.965], [-1.73, 7.634, 12.967], [2.0, 3.895, 12.958], [1.73, 11.584, 12.962], [-2.002, 11.335, 13.017], [1.992, 7.886, 12.996], [-0.004, 1.916, 13.727], [0.001, 9.607, 15.636], [-6.049, 6.37, 15.986], [-1.638, 5.166, 15.977], [3.27, 3.559, 15.977], [4.438, 7.987, 15.996], [0.002, 1.915, 16.472], [-3.145, 8.149, 16.582], [3.168, 11.091, 16.575], [-1.451, 12.788, 16.569], [1.466, 6.452, 16.553], [-1.516, 5.014, 19.154], [0.002, 9.602, 19.027], [3.091, 3.463, 19.153], [-6.137, 6.531, 19.161], [4.61, 8.071, 19.173], [1.549, 6.554, 19.748], [3.049, 11.124, 19.796], [-1.531, 12.673, 19.77], [-3.025, 8.092, 19.819], [0.013, 1.938, 19.819], [3.8, 5.708, 22.309], [-2.311, 2.738, 22.261], [0.696, 11.827, 22.275], [-0.619, 7.293, 22.315], [-5.375, 8.877, 22.268], [2.196, 8.784, 22.298], [-3.824, 5.739, 22.262], [6.933, 7.252, 22.262], [-2.228, 10.472, 22.298], [0.83, 4.373, 22.312], [1.542, 6.529, 24.976], [3.059, 11.136, 24.748], [-1.522, 12.682, 24.853], [-3.043, 8.082, 24.731], [0.014, 1.948, 24.702], [4.599, 8.061, 25.304], [-1.512, 5.015, 25.433], [-6.143, 6.515, 25.287], [0.022, 9.587, 25.542], [3.115, 3.509, 25.48]]}, "structure_relaxed_in_r2scan": {"lattice_angstrom": [[7.693, 7.693, 0.0], [-7.693, 7.693, 0.0], [-0.427, 2.437, 43.442]], "species": ["La", "La", "La", "La", "Si", "La", "Sb", "Sb", "Sb", "Sb", "Si", "Si", "Si", "Si", "Si", "La", "La", "La", "La", "La", "La", "Si", "Si", "Si", "Si", "Si", "Si", "Si", "Si", "Si", "Si", "Si", "Si", "Si", "Si", "Si", "Si", "Si", "Si", "Si", "Si", "Si", "Si", "Si", "Si", "Si", "Si", "Si", "Si", "Si", "Si", "Si", "Si", "Si", "Si", "Si", "Si", "Si", "Si", "Si", "Si", "Si", "Si", "Si", "Si", "Si", "Si", "Si", "Si", "Si", "Si", "Si", "Si", "Si", "Si", "Si", "Si", "Si", "Si", "Si", "Si", "Si", "Si", "Si", "Si", "Si", "Si", "Si", "Si", "Si", "Si", "Si", "Si", "Si", "Si", "Si", "Si", "Si", "Si", "Si", "Si", "Si", "Si", "Si", "Si", "Si", "Si", "Si", "Si", "Si", "Si", "Si", "Si", "Si", "Si", "Si", "Si", "Si", "Si", "Si", "Si", "Si", "Si", "Si", "Si", "Si", "Si", "Si", "Si", "Si", "Si", "Si", "Si", "Si", "Si", "Si", "Si", "Si", "Si", "Si", "Si", "Si", "Si", "Si", "Si", "Si", "Si", "Si", "Si", "Si", "Si", "Si", "Si", "Si", "Si", "Si", "Si", "La", "La", "La", "La", "La", "La", "La", "La", "Si", "Sb", "Sb", "Sb", "Sb", "Sb", "La", "La", "La", "La", "La", "La", "La", "La", "La", "La", "Sb", "Sb", "Sb", "Sb", "Sb", "La", "La", "La", "La", "La", "La", "La", "La", "La", "La", "Sb", "Sb", "Sb", "Sb", "Sb", "La", "La", "La", "La", "La"], "cartesian_positions_angstrom": [[-2.623, 5.668, -15.454], [0.474, 14.94, -15.486], [3.441, 8.749, -15.374], [-1.025, 10.448, -15.114], [-1.402, 2.737, -15.146], [1.982, 3.847, -14.875], [5.04, 5.745, -15.069], [1.932, 11.914, -15.058], [-3.944, 8.614, -14.844], [0.373, 7.147, -14.687], [-3.354, 3.466, -13.764], [0.027, 1.787, -13.597], [3.89, 9.269, -12.493], [-1.109, 11.081, -12.112], [-3.538, 11.265, -12.205], [5.761, 6.68, -12.106], [-5.588, 8.46, -11.91], [-1.848, 7.986, -11.913], [1.921, 11.679, -11.743], [1.912, 7.188, -11.728], [-1.411, 3.392, -11.489], [-3.837, 6.042, -10.417], [-0.032, 9.62, -10.372], [-0.115, 5.835, -10.246], [3.856, 9.248, -10.215], [3.86, 5.094, -10.147], [0.151, 14.071, -10.06], [-3.816, 10.246, -10.021], [-0.054, 1.125, -9.944], [1.906, 9.674, -8.93], [-2.016, 5.797, -8.91], [1.842, 5.716, -8.893], [-1.867, 13.425, -8.874], [-5.603, 5.864, -8.838], [-1.858, 9.61, -8.843], [1.892, 1.911, -8.802], [5.714, 9.491, -8.76], [1.898, 7.694, -7.558], [1.949, 11.578, -7.519], [-1.946, 3.843, -7.537], [-1.944, 7.674, -7.488], [-1.831, 11.528, -7.478], [1.862, 3.852, -7.47], [-5.696, 7.714, -7.409], [5.703, 7.594, -7.42], [-0.002, -0.007, -6.127], [-0.044, 3.85, -6.12], [3.852, 11.534, -6.136], [-3.807, 7.7, -6.07], [-3.833, 11.54, -6.162], [3.78, 7.692, -6.11], [-0.003, 7.69, -6.146], [0.053, 11.546, -6.108], [0.0, 1.923, -4.76], [0.0, 5.77, -4.76], [-3.846, 5.77, -4.76], [-3.846, 9.616, -4.76], [3.846, 5.77, -4.76], [3.846, 9.616, -4.76], [0.0, 9.616, -4.76], [0.0, 13.462, -4.76], [-5.77, 5.77, -3.4], [1.923, 1.923, -3.4], [-1.923, 1.923, -3.4], [-1.923, 5.77, -3.4], [-1.923, 9.616, -3.4], [5.77, 5.77, -3.4], [1.923, 5.77, -3.4], [1.923, 9.616, -3.4], [-5.77, 7.693, -2.04], [1.923, 3.846, -2.04], [-1.923, 3.846, -2.04], [-1.923, 7.693, -2.04], [-1.923, 11.539, -2.04], [5.77, 7.693, -2.04], [1.923, 7.693, -2.04], [1.923, 11.539, -2.04], [3.846, 11.539, -0.68], [-3.846, 7.693, -0.68], [0.0, 0.0, -0.68], [0.0, 3.846, -0.68], [0.0, 7.693, -0.68], [0.0, 11.539, -0.68], [3.846, 3.846, -0.68], [3.846, 7.693, -0.68], [-3.846, 5.77, 0.68], [-3.846, 9.616, 0.68], [0.0, 1.923, 0.68], [0.0, 5.77, 0.68], [0.0, 9.616, 0.68], [0.0, 13.462, 0.68], [3.846, 5.77, 0.68], [3.846, 9.616, 0.68], [-1.923, 1.923, 2.04], [-1.923, 5.77, 2.04], [1.923, 13.462, 2.04], [-5.77, 9.616, 2.04], [1.923, 5.77, 2.04], [1.923, 9.616, 2.04], [-1.923, 9.616, 2.04], [5.77, 5.77, 2.04], [-1.923, 3.846, 3.4], [-1.923, 7.693, 3.4], [-5.77, 7.693, 3.4], [1.923, 3.846, 3.4], [1.923, 7.693, 3.4], [1.923, 11.539, 3.4], [-1.923, 11.539, 3.4], [5.77, 7.693, 3.4], [0.0, 0.0, 4.76], [0.0, 3.846, 4.76], [-3.846, 3.846, 4.76], [-3.846, 7.693, 4.76], [3.846, 3.846, 4.76], [3.846, 7.693, 4.76], [0.0, 7.693, 4.76], [0.0, 11.539, 4.76], [0.001, 1.923, 6.116], [0.004, 5.771, 6.121], [-3.846, 5.77, 6.12], [-3.844, 9.613, 6.13], [3.847, 5.77, 6.121], [3.844, 9.619, 6.13], [-0.0, 9.616, 6.13], [-0.003, 13.462, 6.121], [1.921, 13.452, 7.479], [-1.921, 5.78, 7.479], [1.927, 5.768, 7.487], [5.767, 5.772, 7.486], [1.921, 9.616, 7.502], [-5.777, 9.606, 7.486], [-1.922, 9.618, 7.502], [-1.914, 1.935, 7.485], [1.936, 3.838, 8.837], [1.907, 7.684, 8.856], [-5.791, 7.676, 8.838], [1.928, 11.546, 8.857], [-1.929, 7.688, 8.856], [5.757, 7.703, 8.835], [-1.908, 11.55, 8.855], [-1.903, 3.864, 8.837], [-0.015, 7.688, 10.231], [0.013, 11.545, 10.232], [0.028, 3.916, 10.21], [-0.029, 15.315, 10.21], [-3.873, 7.664, 10.199], [-3.82, 3.877, 10.198], [-3.83, 11.524, 10.204], [3.831, 7.708, 10.203], [0.002, 1.923, 11.469], [-0.002, 9.616, 11.605], [-3.805, 9.574, 11.581], [3.807, 9.657, 11.578], [3.846, 5.77, 11.579], [-3.845, 5.77, 11.601], [0.058, 5.796, 11.654], [-0.058, 13.436, 11.657], [-2.037, 3.895, 12.99], [-5.656, 7.642, 12.991], [5.693, 7.681, 12.96], [-1.702, 7.647, 13.048], [1.996, 3.86, 12.96], [1.705, 11.579, 13.042], [-2.055, 11.369, 13.049], [2.053, 7.866, 13.046], [-0.001, 1.922, 13.745], [0.005, 9.618, 15.654], [-6.075, 6.427, 16.007], [-1.605, 5.126, 16.0], [3.254, 3.533, 15.961], [4.454, 8.011, 15.968], [0.01, 1.921, 16.502], [-3.12, 8.118, 16.53], [3.126, 11.123, 16.519], [-1.45, 12.787, 16.507], [1.468, 6.448, 16.509], [-1.508, 4.992, 19.181], [0.006, 9.612, 19.055], [3.072, 3.461, 19.149], [-6.166, 6.546, 19.189], [4.643, 8.077, 19.151], [1.551, 6.557, 19.752], [3.075, 11.138, 19.792], [-1.538, 12.674, 19.75], [-3.041, 8.092, 19.808], [0.016, 1.926, 19.9], [3.841, 5.758, 22.259], [-2.366, 2.701, 22.238], [0.724, 11.887, 22.231], [-0.68, 7.302, 22.279], [-5.288, 8.867, 22.251], [2.275, 8.804, 22.253], [-3.839, 5.775, 22.223], [6.912, 7.15, 22.254], [-2.281, 10.451, 22.256], [0.813, 4.378, 22.261], [1.568, 6.539, 24.852], [3.05, 11.146, 24.677], [-1.529, 12.658, 24.802], [-3.032, 8.084, 24.68], [0.013, 1.956, 24.612], [4.604, 8.041, 25.298], [-1.468, 5.007, 25.389], [-6.172, 6.553, 25.28], [0.031, 9.603, 25.467], [3.101, 3.507, 25.419]]}}], "notes_on_the_results": {"notes": ["in its cell the two crystals have mixed, so the interface isn't abrupt: the barrier there is that of the mixed layer found, and not of the contact's own crystal and face, and the interface energy includes the heat of that reaction, as far as this thin cell and short search let it go", "the search could add or remove atoms at the chemical potentials given, as if from a reservoir, and the interface energy includes what that gained; had the two crystals been their only source, with pure elements left over, the same cells would give 0.27 J/m², or less if those elements reacted in turn"]}, "run_times": ["structure search with the learned potential PET-MAD (206 atoms): 552 s on 16 vCPUs (Intel Xeon).", "r²SCAN relaxation in our DFT code (206 atoms): 440 s on 16 vCPUs (AMD EPYC).", "r²SCAN single point in our DFT code (206 atoms): 1,175 s on 60 vCPUs (Intel Xeon)."]}